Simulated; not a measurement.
{"formula": "MgV4Ir5", "space_group": "P4/mmm", "property": "magnetocrystalline anisotropy and orbital moments", "method": {"name": "r²SCAN with spin–orbit coupling, in the projected form, by second variation, summed by tetrahedra", "program": "dft", "known_error": "On 20 ferromagnetic metals in our tests, given their measured structures and orders, it had the measured easy direction for 16 and the anisotropy constant within a factor of two for 10, but another order can reverse its sign. r²SCAN has no unique form for spins that can tilt. On 60 random magnets with small cells, in the DFT code but with smearing, older PAW data and coarser k-meshes, the spin–orbit part in its multicollinear form, which we trust less, differed from the projected form's by a median of 21%, and had the other sign for 6. In the projected form, second variation came within 10% of self-consistent runs for 56 of the 58 of those that had both."}, "notes": ["With so heavy an element, second variation can be a third off a self-consistent result.", "The anisotropy is for 0 K, and includes the dipolar energy. We haven't tested the orbital moments against measurements.", "The remaining notes are on the crystal's structure and ground state.", "r²SCAN can give a metal moments that are too large, or that the real one lacks, and can choose the wrong order."], "caution": "The crystal's structure or ground state is in some doubt; see the notes after the results.", "values": {"anisotropy_constant_MJ_per_m3": 2.15, "anisotropy_energy_meV_per_magnetic_atom": 0.47, "easy_axis": "c", "direction_is_clear_of_the_k_point_error": true, "spin_magnetisation_T": 0.14, "orbital_moments_μB": {"spins along c": {"V1": 0.055, "V2": 0.049, "Ir1": 0.004, "Ir2": 0.005, "Ir3": 0.004}, "spins along a": {"V1": 0.024, "V2": 0.014, "Ir1": 0.023, "Ir2": 0.019, "Ir3": 0.023}}}, "structure": {"cell": {"a": 2.806, "c": 17.842}, "sites": [["Mg", "1a", 0, 0, 0], ["V", "2g", 0, 0, 0.1997], ["V", "2g", 0, 0, 0.4003], ["Ir", "1d", 0.5, 0.5, 0.5], ["Ir", "2h", 0.5, 0.5, 0.1091], ["Ir", "2h", 0.5, 0.5, 0.3024]], "relaxed_in": "r²SCAN", "starting_structure": "a calculated one from the Alexandria database"}, "ground_state": {"method": "r²SCAN", "program": "dft", "energy_above_hull_meV_per_atom": 40, "magnetic_order": "ferrimagnetic", "kind_of_order_is_decided_in_this_method": false}, "notes_on_the_results": {"notes": ["In the calculated order, spins are parallel out to 3.56 Å, and opposed in half of the V1–V2 pairs at 3.58 Å and in none of the V1–V1 pairs at 3.97 Å. An element's sites are numbered as they come in the structure. The real crystal's pattern can be another.", "Spin–orbit coupling is added to the collinear state by second variation. In r²SCAN the spin moments within atomic spheres are V1 0.75 and −0.78; V2 0.79; Ir1 −0.04; Ir2 ±0.06; Ir3 0.00 and −0.04 μB.", "The easy axis is c. Spins at right angles to it, along a, cost 0.47 meV per magnetic atom more, so K = 2.15 MJ/m³, to within about 0.08 from the k-points and how they are summed.", "In meV per magnetic atom, the energy along a less that along c is made of +0.48 from spin–orbit coupling in second variation with smearing, +0.00 from removing the smearing and −0.01 from the dipolar fields between the atoms (without a sample's shape). Half the change in each element's spin–orbit energy is Mg +0.00, V −0.06, Ir +0.52. That splits what two elements cause together equally between them, and would add up to the first part if second order were exact.", "Orbital moments are means over a site's atoms, projected on orthogonalised (Löwdin) atomic orbitals, in second variation, and positive where parallel to the atom's spin.", "The anisotropy field 2|K|/M would be 39.3 T and the hardness 11.96, but no field, magnetic hardness or energy product is given as a value where μ₀M is under 0.2 T.", "The dipolar part is summed over the spin density of the run without spin–orbit coupling. It leaves out each atom's field on itself, taking an atom to be all the points that lie nearest to it.", "In its projected form, r²SCAN sees the spin density only along the direction that is being tested, so a tilt of the spins away from that direction has no exchange field.", "The finest k-mesh has 13,689 points. The directions' energies are summed on it by tetrahedra, which have no smearing but converge more slowly with the k-mesh. The density, the spin and orbital moments and the elements' shares have a Gaussian smearing of 0.1 eV. The PAW data and the cutoff, of 627 eV, are the defaults of the DFT code.", "The remaining notes are on the crystal's structure and ground state.", "The magnetic order is undecided, since the lowest states are too close to rank with confidence."]}, "run_times": {"this_property": ["r²SCAN single point (10 atoms, 507 k-points, spin-polarised): 65 s on 4 vCPUs (Intel Xeon).", "NumPy and SciPy, dipolar sum over the spin density: 7 s on 4 vCPUs (Intel Xeon).", "r²SCAN single point with force-theorem magnetic anisotropy, continued from the converged state, 2 runs (10 atoms, 507 k-points, spin-polarised): 15 min (4,056-point k-mesh for the non-self-consistent bands) and 27 min (13,689-point k-mesh for the non-self-consistent bands) on 4 vCPUs (Intel Xeon).", "Together these used 2.9 vCPU-hours."]}}